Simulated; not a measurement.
{"formula": "SrNdAgSe2S", "space_group": "Cmcm", "property": "relaxed structure and formation energy", "method": {"name": "r²SCAN+rVV10", "program": "our DFT code"}, "notes": ["A learned potential took the relaxation's first steps, and DFT finished it. No distortion of lower symmetry was looked for, except any that an order of spins or orbitals brings, so the crystal may be unstable against one.", "The hull is built from a list of measured and predicted phases of these elements, in the same method. Most of those were relaxed by a learned potential and then loosely by DFT, which in a few left the potential's cell as it was.", "Our list of phases has no other structure of this formula, so none was compared.", "Nd is calculated as trivalent, with its 4f electrons held in the core, so their moment and levels are left out. Its PAW file is pslibrary's, regenerated with an added f projector that was set by agreement with VASP.", "Holding 4f in the core leaves false steps in formation energy from one lanthanide to the next. The energy above the hull mostly cancels these steps. A frozen 4f shell overstates the lanthanides' contraction. In our r²SCAN tests against measured cells, insulators' volumes were typically 2% too large with Pr or Nd and 1 to 2% too small with Dy to Tm, against 0.5% too large with Y, La or Lu.", "r²SCAN+rVV10 puts Cu's and Ag's filled d levels too high, so such a compound's gap is typically 0.6 to 1.1 eV too narrow, and can close."], "structure": {"cell": {"a": 4.199, "b": 13.637, "c": 10.586}, "sites": [["Ag", "4c", 0, 0.4766, 0.25], ["Sr", "4c", 0, 0.7427, 0.25], ["Nd", "4a", 0, 0, 0], ["Se", "8f", 0, 0.3531, 0.0608], ["S", "4c", 0, 0.0853, 0.25]], "relaxed_in": "r²SCAN+rVV10", "before_relaxation": {"source": "a calculated one from the Open Quantum Materials Database", "space_group": "Cmcm", "cell": {"a": 4.216, "b": 13.832, "c": 10.661}, "sites": [["Ag", "4c", 0, 0.4747, 0.25], ["Sr", "4c", 0, 0.741, 0.25], ["Nd", "4a", 0, 0, 0], ["Se", "8f", 0, 0.3528, 0.0597], ["S", "4c", 0, 0.0838, 0.25]]}}, "values": {"formation_energy_eV_per_atom": -1.799, "energy_above_hull_meV_per_atom": 11, "band_gap_eV": 1.64, "gap_is_direct": false, "least_direct_gap_eV": 2.03, "density_g_per_cm3": 5.8, "volume_Å3_per_atom": 25.26, "magnetic_order_without_4f_moments": "none", "dimensions_of_bonding": 3, "is_polar": false, "nearest_neighbours_Å": {"Ag–S": 2.57, "Ag–Se": 2.62, "Nd–S": 2.89, "Sr–S": 3.0}, "neighbours": {"Ag": "2 S at 2.57 Å, 2 Se at 2.62 Å and 4 Nd at 3.39 Å [AgS₂Se₂ tetrahedron, angles 100 to 112°]", "Sr": "2 S at 3.00 Å and 6 Se (4 at 3.27 and 2 at 3.54 Å)", "Nd": "2 S at 2.89 Å, 4 Se at 2.97 Å and 4 Ag at 3.39 Å [NdS₂Se₄ octahedron, angles 86 to 94°]", "Se": "1 Ag at 2.62 Å, 2 Nd at 2.97 Å and 3 Sr (2 at 3.27 and 1 at 3.54 Å)", "S": "2 Ag at 2.57 Å (110° apart), 2 Nd at 2.89 Å and 2 Sr at 3.00 Å"}, "shortest_distances_of_other_pairs_Å": {"Ag–Sr": 3.63}, "lowest_mixture_of_other_formulas": [{"formula": "SrSe", "space_group": "Fm-3m", "share_of_atoms": 0.333, "formation_energy_eV_per_atom": -2.388, "structure_is_from": "the Materials Project"}, {"formula": "Nd2S3", "space_group": "Pnma", "share_of_atoms": 0.278, "formation_energy_eV_per_atom": -2.419, "structure_is_from": "the Materials Project"}, {"formula": "Ag2Se", "space_group": "P2_12_12_1", "share_of_atoms": 0.183, "formation_energy_eV_per_atom": -0.125, "structure_is_from": "the Materials Project"}, {"formula": "Nd10Se19", "space_group": "P4_2/n", "share_of_atoms": 0.161, "formation_energy_eV_per_atom": -1.982, "structure_is_from": "the Materials Project"}, {"formula": "Ag", "share_of_atoms": 0.044}], "energy_above_that_mixture_meV_per_atom": 11}, "notes_on_the_results": {"notes": ["Through its 2 Se and 2 S, Ag shares edges with 3 Sr and 4 Nd, and corners with 2 Ag (Ag–S–Ag 110°) and 4 Sr. Through its 6 Se and 2 S, Sr shares faces with 2 Sr, edges with 3 Ag, 4 Sr and 6 Nd, and corners with 4 Ag and 4 Nd. Through its 4 Se and 2 S, Nd shares edges with 4 Ag, 6 Sr and 2 Nd, and corners with 4 Sr and 2 Nd (Nd–S–Nd 133°).", "The formation energy is relative to fcc Ag, fcc Sr (ferromagnetic in r²SCAN+rVV10, unlike the real metal; the moments lower that metal by about 8 meV per Sr atom), double hcp Nd, trigonal Se and orthorhombic S₈.", "No moments survive from a start with parallel spins.", "The band gap is indirect, from Γ to the zone-boundary point k = (0, 1, 0). The least direct gap lies at a point near k = (0, 0.5, 0). Here k is in the reciprocal axes of the conventional cell."], "on_the_method": {"known_error": "On compounds with a large volume per atom in our tests, it missed measured formation enthalpies by 0.06 eV per atom and volumes by 1.7% on average. Its competing phases and elements may have used any of our builds. Put on one zero, their energies agreed within 0.13 meV per atom in nine of ten, but about one magnetic run in fifty ended in another state."}}, "run_times": {"relaxation_and_ground_state": ["The learned potential PET-OMat, first guess at the structure, which DFT may not use (12 atoms): 11 s on 4 vCPUs (Intel Xeon).", "Our DFT code, r²SCAN+rVV10 single point, 2 runs (12 atoms): 30 s (144 k-points) and 33 s (48 k-points, spin-polarised) on 4 vCPUs (Intel Xeon).", "Our DFT code, r²SCAN+rVV10 relaxation (12 atoms, 48 k-points, 5 steps): 18 s on 16 vCPUs (Intel Xeon).", "Our DFT code, r²SCAN+rVV10 single point with band energies (12 atoms, 48 k-points, bands at 52 k-points): 13 s on 16 vCPUs (Intel Xeon).", "Our DFT code, r²SCAN+rVV10 single point with band energies (12 atoms, 48 k-points, bands at 16 k-points): 22 s on 4 vCPUs (Intel Xeon).", "Together these used 15 vCPU-minutes."]}}